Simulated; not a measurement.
{"formula": "Y3TeO7", "space_group": "Cmcm", "property": "relaxed structure and formation energy", "method": {"name": "r²SCAN", "program": "dft", "known_error": "On oxides and halides in our tests, it missed measured formation enthalpies by 0.07 eV per atom and volumes by 1% on average. Its competing phases and elements may have used any of our builds. Put on one zero, their energies agreed within 0.13 meV per atom in nine of ten, but about one magnetic run in fifty ended in another state."}, "notes": ["A learned potential took the relaxation's first steps, and DFT finished it. No distortion of lower symmetry was looked for, except any that an order of spins or orbitals brings, so the crystal may be unstable against one.", "The values with spin–orbit coupling rest on a further run, with no atom moved. All the others leave it out.", "The hull is built from a list of measured and predicted phases of these elements, in the same method. Most of those were relaxed by a learned potential and then loosely by DFT, which in a few left the potential's cell as it was.", "In our tests the cohesive energies of 22 transition metals missed by 0.4 eV per atom on average, and a compound carries its elements' errors in proportion.", "The states at the Fermi level are averaged over about 0.1 eV.", "A label such as Y1 counts that element's sites, in the structure's order.", "The formation energy is relative to hcp Y (ferromagnetic in r²SCAN, unlike the real metal; the moments lower that metal by about 40 meV per Y atom), trigonal Te and O₂ molecules.", "Our list of phases has no other structure of this formula, so none was compared."], "caution": "Some of these results are doubtful; see the notes after them.", "structure": {"cell": {"a": 7.472, "b": 10.55, "c": 7.584}, "sites": [["Y", "4a", 0, 0, 0], ["Y", "8g", 0.235, 0.2643, 0.25], ["Te", "4b", 0, 0.5, 0], ["O", "4c", 0, 0.1386, 0.25], ["O", "4c", 0, 0.4322, 0.25], ["O", "4c", 0, 0.8696, 0.25], ["O", "16h", 0.2038, 0.3743, 0.5285]], "relaxed_in": "r²SCAN", "before_relaxation": {"source": "a calculated one from the Alexandria database", "space_group": "C222_1", "cell": {"a": 7.559, "b": 10.649, "c": 7.649}, "sites": [["Y", "4a", 0.012, 0, 0], ["Y", "8c", 0.2349, 0.2644, 0.7521], ["Te", "4a", 0.5009, 0, 0], ["O", "4b", 0, 0.1305, 0.25], ["O", "4b", 0, 0.5693, 0.25], ["O", "4b", 0, 0.8614, 0.25], ["O", "8c", 0.199, 0.3732, 0.0309], ["O", "8c", 0.2075, 0.3746, 0.4738]]}}, "values": {"formation_energy_eV_per_atom": -2.974, "energy_above_hull_meV_per_atom": 125, "cohesive_energy_eV_per_atom": 6.11, "band_gap_eV": 0.0, "states_at_fermi_level_per_eV_per_atom": 0.15, "unenhanced_sommerfeld_coefficient_mJ_per_K2_per_mol_of_atoms": 0.35, "density_g_per_cm3": 5.63, "volume_Å3_per_atom": 13.59, "magnetic_order": "none", "formation_energy_with_spin_orbit_eV_per_atom": -2.967, "band_gap_with_spin_orbit_eV": 0.0, "states_at_fermi_level_with_spin_orbit_per_eV_per_atom": 0.15, "dimensions_of_bonding": 3, "is_polar": false, "nearest_neighbours_Å": {"Te–O": 2.03, "Y–O": 2.2}, "neighbours": {"Y1": "8 O (2 at 2.34, 2 at 2.39 and 4 at 2.59 Å) [YO₈ cube]", "Y2": "7 O at 2.20 to 2.49 Å", "Te": "6 O at 2.03 Å [TeO₆ octahedron, angles 82 to 98°]", "O1 and O3": "4 Y at 2.20 to 2.39 Å", "O2": "2 Te at 2.03 Å (139° apart) and 2 Y at 2.49 Å", "O4": "1 Te at 2.03 Å and 3 Y (1 at 2.27, 1 at 2.42 and 1 at 2.59 Å)"}, "shortest_distances_of_other_pairs_Å": {"Y–Y": 3.51}, "lowest_mixture_of_other_formulas": [{"formula": "Y6TeO12", "space_group": "R-3", "share_of_atoms": 0.576, "formation_energy_eV_per_atom": -3.401, "structure_is_from": "the Materials Project"}, {"formula": "Y2TeO6", "space_group": "P2_12_12_1", "share_of_atoms": 0.409, "formation_energy_eV_per_atom": -2.789, "structure_is_from": "the Materials Project"}, {"formula": "Te", "share_of_atoms": 0.015}], "energy_above_that_mixture_meV_per_atom": 125}, "notes_on_the_results": {"notes": ["The crystal's relaxation began in space group C222_1 with 22 atoms in the primitive cell, and ended within 0.03 Å of the higher symmetry of space group Cmcm.", "Through its 8 O, Y1 shares edges with 10 Y and 2 Te. Through its 7 O, Y2 shares edges with 7 Y and 2 Te, and corners with 1 Y and 2 Te. Through its 6 O, Te shares edges with 6 Y, and corners with 4 Y and 2 Te (Te–O–Te 139°).", "No lower state came from starting with parallel spins.", "Its Fermi level lies about 0.8 eV above a gap of about 1.7 eV, with 2 electrons between them for every 22 atoms, and about 0.8 eV below a gap of about 1.3 eV, with 2 holes between them for every 22 atoms.", "By the formula's charges, its Te has a partly filled s shell, so in the real crystal those ions may split into two valences and open a gap. In our tests BaBiO₃, SrBiO₃ and BiO₂ were metals with one Bi site, but had gaps in lower forms with two."]}, "run_times": {"relaxation_and_ground_state": ["The learned potential PET-MAD, first guess at the structure, which DFT may not use (22 atoms): 19 s on 4 vCPUs (AMD EPYC).", "r²SCAN single point, 2 runs (22 atoms): 23 s (5×5×5 k-mesh, light settings) and 26 s (36 k-points, spin-polarised) on 4 vCPUs (AMD EPYC).", "r²SCAN single point, 2 runs (22 atoms, 5×5×5 k-mesh, spin-polarised, light settings): 16 s each on 16 vCPUs (AMD EPYC).", "r²SCAN relaxation, 2 runs (22 atoms): 24 s (300 k-points, 2 steps) and 29 s (128 k-points, 8 steps) on 16 vCPUs (AMD EPYC).", "r²SCAN single point with band energies (22 atoms, 144 k-points, bands at 140 k-points): 27 s on 16 vCPUs (AMD EPYC).", "r²SCAN single point with density of states (22 atoms, 64 k-points, 512-point k-mesh for the density of states): 20 s on 16 vCPUs (AMD EPYC).", "r²SCAN+SOC single point with density of states (22 atoms, 64 k-points, 512-point k-mesh for the density of states): 58 s on 16 vCPUs (AMD EPYC).", "Together these used 55 vCPU-minutes."]}}